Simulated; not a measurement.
{"formula": "MoSeS", "space_group": "R3m", "property": "point defect", "of": {"defect": "Se vacancy"}, "method": {"name": "HSE06 supercell at one k-point, with the atoms held where r²SCAN+rVV10 left them after a search in PBEsol, and corrected for its size", "program": "VASP 6.6.1, with our DFT code for the band gap and the permittivities, our DFT code for the step to the valence-band top, and pydefect 0.10.1 for the correction", "known_error": "Seven anion vacancies' levels were 0.5 eV from measured ones on average. Any check of this hybrid's levels against measurement, here or in the notes, used r²SCAN's step from the supercell's highest filled level to the valence-band top. None was repeated with the hybrid's own step, which is used here. That step is calculated in our DFT code, and is taken to be the same in VASP."}, "notes": ["Charges from +2 to −4 were calculated, in a supercell of 48 atoms whose images lie 9.8 Å apart. There, at one mean-value k-point, away from Γ, VASP relaxed 14 defect structures with PBEsol, and then, with r²SCAN+rVV10, the best at each charge that the defect held. A relaxation stops, often at its first step in the second functional, once it is predicted to gain under 4 meV more in the first or 8 meV in the second, and that gain is counted. One that runs out of steps may have up to 50 meV left. The size correction (after Kumagai and Oba) uses a static permittivity of 6.6 to 16.0 by axis.", "Each charge's spin was chosen in PBEsol, at a k-point that splits degenerate levels, so a higher one may be the true one."], "caution": "Some of these results are doubtful; see the notes after them.", "values": {"host_band_gap_eV": 1.38, "stable_charges": [0, -1, -2], "transition_levels": [{"charges": "0/-1", "above_valence_band_eV": 0.67, "below_conduction_band_eV": 0.71}, {"charges": "-1/-2", "above_valence_band_eV": 1.1, "below_conduction_band_eV": 0.27}]}, "structure": {"cell": {"a": 3.241, "c": 19.07}, "sites": [["Mo", "3a", 0, 0, 0], ["Se", "3a", 0, 0, 0.2447], ["S", "3a", 0, 0, 0.4131]], "relaxed_in": "r²SCAN+rVV10", "starting_structure": "a calculated one from the Open Quantum Materials Database"}, "ground_state": {"method": "r²SCAN+rVV10", "program": "our DFT code", "energy_above_hull_meV_per_atom": 7, "magnetic_order": "none"}, "notes_on_the_results": {"notes": ["VASP then ran HSE06 on three of the defect's structures and on the perfect cell, with the atoms held. Those are the states that were stable in r²SCAN or might become so, and the hybrid hasn't tested any other charge. The valence-band top is the perfect cell's highest level, moved by HSE06's own step from its k-point to the true top, and the gap of 1.4 eV is HSE06's by our DFT code. The step from the perfect cell's highest filled level to the valence-band top is 0.53 eV, by two HSE06 runs in our DFT code on r²SCAN+rVV10's structures: the perfect supercell at its one k-point, and the crystal's own cell on a k-mesh. Having only one k-point shifts that level, usually downwards through the exact exchange, and counting the step from it cancels that error.", "As the Fermi level rises through the gap, the defect's charge goes from 0 to −1, then −2. (0/−1) lies 0.67 eV above the valence-band top and 0.71 eV below the conduction-band bottom. (−1/−2) lies 1.10 eV above the valence-band top and 0.27 eV below the conduction-band bottom. No positive state was found to be stable in the gap.", "Counting from the valence-band top, the study from r²SCAN+rVV10's energies, in the same gap, has (0/−1) at 0.76 eV; (−1/−2) at 1.23 eV.", "At a charge of 0, its 3 nearest Mo (at first 2.52 Å away) move by under 0.05 Å on average. At a charge of −1, with one unpaired electron and 66% of the atoms' spin on two Mo, its 3 nearest Mo (at first 2.52 Å away) move by under 0.05 Å on average. At a charge of −2, with two unpaired electrons and 77% of the atoms' spin on three Mo, its 3 nearest Mo (at first 2.52 Å away) move about 0.05 Å outwards.", "That near the conduction-band bottom, and at so high a charge, (−1/−2) may not lie in the gap at all, given the error of the correction for the cell's size.", "The remaining notes are on the crystal's structure and ground state.", "At its size, the gap in r²SCAN+rVV10 is typically 20 to 40% too narrow, by our tests, and can be under half the real one."]}, "run_times": {"this_property": ["Our DFT code, r²SCAN single point, 2 runs (3 atoms): 3 s (196 k-points) and 4 s (722 k-points) on 4 vCPUs (AMD EPYC).", "Our DFT code, r²SCAN single point with band energies, 3 runs (3 atoms): from 4 s (196 k-points, bands at 37 k-points) to 6 s (432 k-points, bands at 4 k-points) on 4 vCPUs (AMD EPYC), summing to 16 s.", "Our DFT code, HSE06 single point with band energies (3 atoms, 432 k-points, bands at 3 k-points): 39 s on 16 vCPUs (AMD EPYC).", "Our DFT code, r²SCAN DFPT Γ-point phonons, permittivity and Born charges with their ground state (3 atoms, 338 k-points, further k-points of its own for the field's response): 28 s on 4 vCPUs (AMD EPYC).", "pydefect, finite-size charge corrections, 18 runs: 2 to 4 s each on 4 vCPUs (AMD EPYC), summing to 43 s.", "Our DFT code, HSE06 single point of the perfect supercell for the step to the valence-band top (48 atoms, 1 k-point): 23 s on 16 vCPUs (Intel Xeon).", "Our DFT code, HSE06 single point with band edges for the step to the valence-band top (3 atoms, 324 k-points): 15 s on 16 vCPUs (Intel Xeon).", "Its runs, timed or not, include those on the perfect crystal, and the semilocal search for the defect's structures."]}}